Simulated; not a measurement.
{"formula": "LaZnInS3", "space_group": "Pnma", "property": "refractive index and optical absorption", "method": {"name": "r²SCAN by independent particles, moved to HSE06's gap, without excitons, local fields, phonons or spin–orbit coupling", "program": "dft", "known_error": "In our tests on 54 crystals with direct gaps over 1.2 eV, it missed the refractive index measured below the gap by 3% on average, while Abbe numbers were about a quarter too high, and absorption near the edge was often only half the measured."}, "notes": ["r²SCAN misplaces the f levels of La, so the transitions from or to them are unreliable.", "The onsets share the error of HSE06's gap. In our tests on 150 semiconductors to which it gave 1 to 4 eV, HSE06 missed the measured gap by 0.3 eV on average, and was up to about 1 eV too narrow in ionic ones.", "The remaining notes are on the crystal's structure and ground state.", "The gap in r²SCAN is typically 20 to 30% too narrow, by our tests."], "caution": "Some of these results are doubtful; see the notes after them.", "values": {"refractive_index_at_long_wavelengths": 2.71, "electronic_permittivity": 7.35, "refractive_index_at_589_nm": 3.05, "refractive_index_at_589_nm_by_polarisation": {"along a": 2.98, "along b": 2.95, "along c": 3.21}, "birefringence_at_long_wavelengths": 0.085, "birefringence_at_589_nm": 0.264, "abbe_number": null, "onset_of_direct_absorption_at_1_per_μm_eV": 2.17, "onset_above_band_gap_eV": 0.4, "onset_of_direct_absorption_at_10_per_μm_eV": 3.08, "direct_absorption_at_589_nm_per_μm": 0.42, "efficiency_of_an_ideal_solar_cell_0.5_μm_thick_by_direct_absorption_percent": 17.1}, "structure": {"cell": {"a": 11.442, "b": 4.228, "c": 12.042}, "sites": [["La", "4c", 0.0188, 0.25, 0.1733], ["Zn", "4c", 0.2494, 0.25, 0.805], ["In", "4c", 0.1583, 0.25, 0.5199], ["S", "4c", 0.1074, 0.25, 0.9407], ["S", "4c", 0.2815, 0.25, 0.2072], ["S", "4c", 0.4481, 0.25, 0.8387]], "relaxed_in": "r²SCAN", "starting_structure": "a calculated one from the Open Quantum Materials Database"}, "ground_state": {"method": "r²SCAN", "program": "dft", "energy_above_hull_meV_per_atom": 100, "magnetic_order": "none"}, "notes_on_the_results": {"notes": ["Every transition is moved up by 0.37 eV, which makes the least direct gap 1.77 eV, as in HSE06. That is also its band gap.", "The transition across r²SCAN's least direct gap, at Γ, is forbidden or nearly so: its Kane energy 2|p|²/m is under 0.01 eV. The first transition at that point whose mean Kane energy is 1 eV or more lies 0.40 eV higher.", "Direct absorption that is under 1 per μm, but can still matter in a thick piece, begins at the least direct gap of 1.77 eV.", "Some polarisation reaches 1 per μm at 2.11 eV, and at 2.77 eV all of them do, a spread of 0.66 eV. By axis, it is first reached at 2.19 eV along a, 2.77 eV along b and 2.11 eV along c.", "Up to 9 eV, the mean ε₂, smoothed by 0.1 eV, has a peak of 15 at 4.7 eV.", "Light of 589 nm lies above the direct gap, so the index there is the real part of a complex one, which we haven't tested and which can change fast with the wavelength. The mean index rises by 0.1754 from 656 to 486 nm, for an Abbe number of 11.7, which doesn't count, since the crystal absorbs at or near those wavelengths.", "Sunlight (AM1.5G) offers 20.5 mA/cm² above the band gap of 1.77 eV, of which a film 500 nm thick on a mirror, with no reflection at its front, absorbs 12.7. With only the radiative loss of a perfect absorber with that gap, a film's efficiency would be 17.1%."]}, "run_times": {"this_property": ["HSE06 single point with band energies (24 atoms, 32 k-points, bands at 1 k-point): 22 s on 32 vCPUs (AMD EPYC).", "r²SCAN single point with independent-particle optics (24 atoms, 32 k-points, 263 bands, k·p interpolation between the k-points): 4.0 min on 4 vCPUs (Intel Xeon).", "r²SCAN single point with independent-particle optics (24 atoms, 32 k-points, 1 k-point for the optics, 84 empty bands): 86 s on 4 vCPUs (Intel Xeon).", "Together these used 34 vCPU-minutes."]}}